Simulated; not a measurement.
{"film": "amorphous As₂Se₃", "guest": "Ba", "method": "Plane-wave PAW DFT in our DFT code, at Γ, in fixed periodic cells with one added atom of the guest. Many starts were proposed by a learned potential, and r²SCAN found every structure here, with a cutoff of 330 eV, coarse grids and a held total spin. Energies are single points at those structures, with a free spin and the program's search for lower electronic states, in r²SCAN, r²SCAN+rVV10 and PBEsol at 570 eV, and in HSE06 and DD-PBE0 at 510 eV. (The cutoffs are smooth, and the program's warnings quote their upper ends, 10% higher.) Another method may prefer another site, spin or path than r²SCAN's. DD-PBE0 is PBE0 with 1/ε∞ of exact exchange, here 0.13. A full shell with a wide gap was tested for a magnetic state only in r²SCAN. There is no spin–orbit coupling, and no thermal or zero-point term. A cell's highest filled and lowest empty Kohn–Sham levels are given where they lie at the guest, shifted for its images, which can put them outside the gap.", "cells": "The film is modelled by 6 periodic cells, with no surface, which were chosen from 10 for a low energy and a wide gap. First a learned NEP potential quenched them from the melt at a median rate of about 0.5 K/ps under 0.3 GPa, and the learned PET-MAD-S 1.6 annealed those. r²SCAN, in an earlier build of our DFT code, then aged each by keeping whichever of over 100 local disturbances lowered it, and r²SCAN+rVV10 relaxed it to zero stress. This record uses 2 of them.", "check_against_measurements": "We found no measured energy of solution or charge level to check these against. The charges missed their comparison: cells with Cu, Ag or Au are stablest at −1 at mid-gap, while tracers of all three drift as about +1 in the real glass. In HSE06, +1 lies under 0.1 eV higher (4% of the gap or less). The guest's Bader charge is nearly the same at both, so the glass holds the two further electrons. Ten ions' bonds in silica, two silicate glasses and As₂Se₃ were a mean of 3.7% from those in X-ray absorption, and mostly too long, which missed our mark of 3%. The measured ions have compensating charges nearby, which these lack, and six are in a glass of another composition.", "known_errors": "Cells scatter by a median 0.14 eV, and in 10 trials another seed's first search moved the stablest energy by a mean of 0.15 eV (each about 6% of a typical one), and at worst by 0.65 eV. In cells four times as large, 9 energies at charge +1 moved by a mean of 0.02 eV (about 1%), 16 at +2 by 0.10 eV (2%), and 10 at higher charges by 0.25 eV (5%), and at worst by 0.53 eV. About a tenth of charged sites have a potential that is centred away from the guest, and can be further off. VASP's r²SCAN, at the same structures, differed from 21 energies of solution by a mean of 0.04 eV (1.5%). A search twice as hard found a site over 0.1 eV lower for 16 of 81 charges, and ended that much higher for 3. Real films have rarer and deeper sites, and other defects, than a few small cells do, and their density may differ.", "film_alone": {"atoms_in_a_cell": {"As": 42, "Se": 63}, "density_g_per_cm3": 4.47, "r²SCAN_permittivity_at_Γ_as_a_median_of_three_cells": {"static": 10.57, "optical": 7.47}, "gap_at_Γ_eV": {"r²SCAN": 1.52, "r²SCAN+rVV10": 1.5, "PBEsol": 1.23, "HSE06": 2.0, "DD-PBE0": 2.0}, "flaws_summed_over_these_cells": {"As with 4 bonds": 1, "Se with 3 bonds": 2, "Se with 1 bonds": 1}}, "definitions": "An energy of solution is that of moving one atom from its own crystal (bcc Ba, relaxed in each semilocal method on a dense mesh), or from the vacuum, to the lowest site found in a cell. Any electrons go to or from the middle of that method's gap. A real contact sets another Fermi level, and each eV higher adds the charge × 1 eV, so a negative energy needn't mean that the metal dissolves. A charge is the whole cell's, and needn't be the guest's oxidation state. Its images are corrected by Kumagai and Oba's scheme. Charges from 0 to +2 were tried. A learned potential relaxed over 100 starts in a cell, in its voids and its bonds, and at each charge r²SCAN relaxed the lowest few and some others. The guest replaces no atom, so a slow reaction with the film could end lower. A charge has values only if r²SCAN leaves no loose electron, hole or spin in the film in at least half of the cells, though the film's own bonds may take up or give a pair of electrons. A level under 0 or over the gap lies in a band. Two of the film's atoms count as bonded up to 0.33 Å over their covalent radii's sum, unless both are Si, Ge, B or P and they share two or more N, O or C neighbours. A bond is listed as broken or made only if their distance also changes by over 0.5 Å, and a metal's contacts with metals, Si or Ge aren't listed.", "stablest_charge_at_mid-gap": {"r²SCAN": "0", "r²SCAN+rVV10": "0", "PBEsol": "0", "HSE06": "0", "DD-PBE0": "0"}, "its_mean_energy_of_solution_eV": {"from_its_crystal": {"r²SCAN": -4.14, "r²SCAN+rVV10": -4.4, "PBEsol": -3.89}, "from_the_free_atom": {"r²SCAN": -6.15, "r²SCAN+rVV10": -6.6, "PBEsol": -6.01, "HSE06": -5.63, "DD-PBE0": -5.51}}, "references'_moments_μB": {"an_atom_of_its_crystal": {"r²SCAN": 0.0, "r²SCAN+rVV10": 0.1, "PBEsol": 0.0}}, "mean_charge_levels_over_the_valence_edge_eV": {"r²SCAN": {"+2/0": 0.46}, "r²SCAN+rVV10": {"+2/0": 0.45}, "PBEsol": {"+2/0": 0.4}, "HSE06": {"+2/0": 0.77}, "DD-PBE0": {"+2/0": 0.76}}, "methods_agree_on": {"the_stablest_charge": true, "the_sign_from_its_crystal": true, "the_sign_from_the_free_atom": true}, "by_charge": {"0": {"mean_from_its_crystal_eV": {"r²SCAN": -4.14, "r²SCAN+rVV10": -4.4, "PBEsol": -3.89}, "mean_from_the_free_atom_eV": {"r²SCAN": -6.15, "r²SCAN+rVV10": -6.6, "PBEsol": -6.01, "HSE06": -5.63, "DD-PBE0": -5.51}, "r²SCAN_lowest_sites": {"cell 1": {"from_its_crystal_eV": -3.97, "film's_bonds_changed": {"broken": {"Se–Se": 1}, "made": {"As–Se": 1}}, "neighbours_Å": "Se 3.13, Se 3.19, Se 3.33, Se 3.36, Se 3.53, Se 3.68, Se 3.74, Se 3.83, Se 3.88, Se 3.91", "guest's_Bader_charge_e": 1.48, "cell's_moment_μB": 0, "atoms_within_3.6_Å_of_the_guest_xyz": "Se -2.00 0.94 -2.22; Se 1.09 0.40 -2.97; Se 0.84 -0.16 3.22; Se -2.71 -1.97 -0.13; Se 0.28 3.05 1.76"}, "cell 2": {"from_its_crystal_eV": -4.31, "film's_bonds_changed": {"broken": {"As–Se": 3}, "made": {"As–As": 1, "As–Se": 1}}, "neighbours_Å": "Se 3.17, Se 3.31, Se 3.32, Se 3.44, Se 3.54, Se 3.56, Se 3.64, Se 3.67, Se 3.80", "guest's_Bader_charge_e": 1.5, "cell's_moment_μB": 0, "atoms_within_3.6_Å_of_the_guest_xyz": "Se -2.10 -1.89 1.44; Se -0.92 1.80 2.62; Se 3.08 0.72 1.02; Se -2.49 -1.00 -2.15; Se 0.76 -1.34 -3.19; Se -1.45 3.18 -0.70"}}}, "+1": {"mean_from_its_crystal_eV": {"r²SCAN": -3.57, "r²SCAN+rVV10": -3.84, "PBEsol": -3.44}, "mean_from_the_free_atom_eV": {"r²SCAN": -5.58, "r²SCAN+rVV10": -6.03, "PBEsol": -5.56, "HSE06": -5.09, "DD-PBE0": -4.97}, "r²SCAN_lowest_sites": {"cell 1": {"from_its_crystal_eV": -3.41, "charge_correction_in_that_eV": 0.2, "film's_bonds_changed": "none", "neighbours_Å": "Se 3.20, Se 3.25, Se 3.30, Se 3.34, Se 3.57, Se 3.58, Se 3.66, Se 3.82, Se 3.83", "guest's_Bader_charge_e": 1.49, "cell's_moment_μB": 1.0, "guest's_Hirshfeld_moment_μB": 0.01, "lowest_empty_level": {"over_the_film's_valence_edge_eV": 0.43, "share_on_the_guest": 0.01}, "atoms_within_3.6_Å_of_the_guest_xyz": "Se 0.89 0.67 -3.00; Se -1.88 0.83 -2.52; Se 0.87 0.03 3.19; Se -2.78 -1.84 -0.19; Se -3.04 1.47 1.14; Se 0.33 3.19 1.59"}, "cell 2": {"from_its_crystal_eV": -3.73, "charge_correction_in_that_eV": 0.19, "film's_bonds_changed": {"broken": {"Se–Se": 1}}, "neighbours_Å": "Se 3.21, Se 3.26, Se 3.26, Se 3.34, Se 3.36, Se 3.38, Se 3.52, Se 3.55", "guest's_Bader_charge_e": 1.47, "cell's_moment_μB": 1.0, "guest's_Hirshfeld_moment_μB": 0.01, "highest_filled_level": {"over_the_film's_valence_edge_eV": 0.2, "share_on_the_guest": 0.0}, "lowest_empty_level": {"over_the_film's_valence_edge_eV": 0.86, "share_on_the_guest": 0.0}, "atoms_within_3.6_Å_of_the_guest_xyz": "Se -1.02 2.61 -1.57; Se -1.78 -2.42 1.28; Se 1.10 2.65 1.56; Se 3.28 0.04 -0.65; Se -1.47 1.67 2.52; Se -0.29 -0.88 -3.25; Se 2.02 -0.66 2.80; Se 1.83 -3.04 0.02"}}}, "+2": {"mean_from_its_crystal_eV": {"r²SCAN": -3.54, "r²SCAN+rVV10": -3.81, "PBEsol": -3.46}, "mean_from_the_free_atom_eV": {"r²SCAN": -5.56, "r²SCAN+rVV10": -6.01, "PBEsol": -5.57, "HSE06": -5.17, "DD-PBE0": -5.02}, "r²SCAN_lowest_sites": {"cell 1": {"from_its_crystal_eV": -3.32, "charge_correction_in_that_eV": 0.62, "film's_bonds_changed": "none", "neighbours_Å": "Se 3.28, Se 3.30, Se 3.33, Se 3.37, Se 3.45, Se 3.50, As 3.61, As 3.77, As 3.79, Se 3.85", "guest's_Bader_charge_e": 1.5, "cell's_moment_μB": 0, "atoms_within_3.6_Å_of_the_guest_xyz": "Se -2.61 -1.83 0.77; Se -1.43 -0.02 -2.97; Se 1.11 2.39 -2.04; Se 2.07 0.22 2.65; Se 0.85 -3.13 1.19; Se 2.57 -1.08 -2.12"}, "cell 2": {"from_its_crystal_eV": -3.77, "charge_correction_in_that_eV": 0.61, "film's_bonds_changed": "none", "neighbours_Å": "Se 3.28, Se 3.28, Se 3.31, Se 3.34, Se 3.37, Se 3.43, Se 3.49, Se 3.51", "guest's_Bader_charge_e": 1.48, "cell's_moment_μB": 0, "atoms_within_3.6_Å_of_the_guest_xyz": "Se -1.42 2.61 -1.38; Se -1.93 -2.31 1.29; Se 0.61 2.69 1.82; Se -0.54 -0.86 -3.18; Se 3.32 -0.14 -0.56; Se -1.45 1.72 2.58; Se 1.60 -3.10 0.08; Se 1.98 -0.67 2.81"}}}}, "doubts": ["Some of these results are doubtful; see the notes after them."], "notes_on_the_results": {"doubts": ["No lower charge than the stablest was tried.", "At charge 0 in cell 1, the guest binds to or undoes a flaw of the cell's own (As with 4 bonds, Se with 3 bonds), which may hold some of the charge, and may be rarer in a real film.", "At charge 0 in cell 2, the guest binds to or undoes a flaw of the cell's own (Se with 1 bonds, Se with 3 bonds), which may hold some of the charge, and may be rarer in a real film.", "At charge +1 in cell 1, the guest binds to or undoes a flaw of the cell's own (As with 4 bonds, Se with 3 bonds), which may hold some of the charge, and may be rarer in a real film.", "At charge +2 in cell 1, the guest binds to or undoes a flaw of the cell's own (As with 4 bonds, Se with 3 bonds), which may hold some of the charge, and may be rarer in a real film."]}, "run_times": ["the guest's starting places, by geometry alone, 2 runs: 10 to 11 s each on 4 vCPUs (AMD EPYC 9755).", "relaxations with a learned potential, and not DFT, 12 runs (106 atoms): 2 to 12 s each on one shared H100.", "relaxations at each charge, in r²SCAN at the searches' cutoff, in our DFT code, 2 runs (106 atoms): 80 to 85 s each on one H100.", "single points in r²SCAN, then r²SCAN+rVV10, then PBEsol, with the search for lower states, in our DFT code, 8 runs (105 to 106 atoms): 141 to 1,173 s each on 8 vCPUs (AMD EPYC, AMD EPYC 9755).", "single points in HSE06, then DD-PBE0, with the search for lower states, in our DFT code, 2 runs (105 atoms): 23 to 62 s each on one H200.", "single points in HSE06, then DD-PBE0, with the search for lower states, in our DFT code, 6 runs (106 atoms): 47 to 72 s each on one H100.", "relaxations of the film with the guest taken out, in r²SCAN at the searches' cutoff, in our DFT code, 2 runs (105 atoms): 451 to 549 s each on 4 vCPUs (AMD EPYC 9755).", "single points in r²SCAN, with the search for lower states, in our DFT code, 2 runs (105 atoms): 187 to 529 s each on 8 vCPUs (AMD EPYC 9755).", "the free atom in r²SCAN, in our DFT code (1 atoms): 441 s on 8 vCPUs (AMD EPYC).", "the free atom in r²SCAN+rVV10, in our DFT code (1 atoms): 303 s on 8 vCPUs (AMD EPYC).", "the free atom in PBEsol, in our DFT code (1 atoms): 15 s on 8 vCPUs (AMD EPYC).", "the free atom in HSE06, in our DFT code (1 atoms): 33 s on 8 vCPUs (AMD EPYC).", "the free atom in DD-PBE0, in our DFT code (1 atoms): 49 s on 8 vCPUs (AMD EPYC 9755).", "the guest's own crystal, relaxed in r²SCAN, in our DFT code (1 atoms): 53 s on 8 vCPUs (AMD EPYC).", "the guest's own crystal, relaxed in r²SCAN+rVV10, in our DFT code (1 atoms): 241 s on 8 vCPUs (AMD EPYC).", "the guest's own crystal, relaxed in PBEsol, in our DFT code (1 atoms): 17 s on 8 vCPUs (AMD EPYC)."]}